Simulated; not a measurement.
{"formula": "MoSe2", "space_group": "P6_3/mmc", "property": "the band gap as a Kohn–Sham gap plus an explicit derivative discontinuity", "method": {"name": "the GLLB-SC potential, starting from the crystal as relaxed in r²SCAN+rVV10", "program": "GPAW 26.7.0", "run_in": "GLLB-SC", "in_general": "Kuisma and colleagues' potential (2010) models exact exchange, and jumps when an electron is added. It runs self-consistently on the ground state's structure, in any antiferromagnetic order, without spin–orbit coupling. Against measured gaps (Tran and Blaha's list, 2017), at measured cells, ours err by 0.35 eV without bias for 29 common s–p semiconductors. They average 0.8 eV too high for 19 wide-gap insulators, and 0.9 too low for four copper(I) compounds. GPAW gives the levels and the discontinuity, and our own scripts find the band edges. Any check in JDFTx uses pseudopotentials from an atomic solver of our own, since it can't read GPAW's files."}, "structure": {"cell": {"a": 3.305, "c": 13.092}, "sites": [["Mo", "2c", "1/3", "2/3", 0.25], ["Se", "4f", "1/3", "2/3", 0.6234]], "relaxed_in": "r²SCAN+rVV10", "starting_structure": "a calculated one from the Materials Project"}, "values": {"band_gap_in_GLLB-SC_in_eV": 1.4, "excess_of_the_least_direct_gap_over_the_band_gap_in_GLLB-SC_in_eV": 0.37}, "notes_on_the_results": {"notes": ["Band gap in GLLB-SC, by GPAW, on the structure that r²SCAN+rVV10 gave: 1.40 eV, indirect, from Γ to a point near k = (0.19, 0.19, 0). The least direct gap is 1.78 eV, at K. Here k is in the reciprocal axes of the conventional cell.", "The Kohn–Sham levels lie 1.01 eV apart, and the derivative discontinuity raises the empty ones by 0.40 eV.", "Band gap in r²SCAN+rVV10 itself, by our DFT code in the ground state: 0.98 eV, indirect, from Γ to a point near k = (0.18, 0.18, 0)."]}, "run_times": {"this_calculation": ["GPAW, GLLB-SC ground state and band-edge search (6 atoms, 243 k-points): 44 s on 16 vCPUs (Intel Xeon)."]}}